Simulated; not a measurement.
{"formula": "Y2Pt8P", "space_group": "Amm2", "property": "Bader charges", "method": {"name": "r²SCAN, with Bader's analysis of the density", "program": "our DFT code", "known_error": "In our tests on over 100 crystals, our DFT code's and VASP's mean charges of an element differed by 0.01 e in the median, and by about 0.3 e at most, in perchlorates, where our DFT code's match a calculation with all the electrons."}, "notes": ["Sites are numbered by element in the order of the structure's list, and are given only where an element's atoms differ by 0.05 e or more.", "A Bader charge is not an oxidation state: in a salt it's usually smaller, and in an alloy it also counts how the atoms share the space.", "Our own script averages the atoms' charges, and gives any maximum of the density on a bond between two like atoms of a non-metal or metalloid to those atoms.", "Electrons between the atoms, as in an electride, count as an atom's unless the density has a maximum there.", "The values leave out spin–orbit coupling."], "values": {"mean_charges_e": {"Y": 1.94, "Pt": -0.52, "P": 0.28}, "charges_of_unlike_sites_e": {"Pt1": -0.41, "Pt2": -0.94, "Pt3": -0.53, "Pt4": -0.44, "Pt5": -0.44}, "mean_basin_volumes_Å3": {"Y": 14.8, "Pt": 19.3, "P": 12.7}}, "structure": {"cell": {"a": 4.261, "b": 17.185, "c": 5.373}, "sites": [["Y", "4d", 0, 0.1254, 0], ["Pt", "2a", 0, 0, 0.476], ["Pt", "2b", 0.5, 0, 0.8527], ["Pt", "4d", 0, 0.2007, 0.5043], ["Pt", "4e", 0.5, 0.1094, 0.4863], ["Pt", "4e", 0.5, 0.2437, 0.7692], ["P", "2b", 0.5, 0, 0.2575]], "relaxed_in": "r²SCAN", "starting_structure": "a calculated one, made by putting other elements into a structure from the Materials Project or the Crystallography Open Database and relaxing it with the learned potential PET-OMat"}, "ground_state": {"method": "r²SCAN", "program": "our DFT code", "energy_above_hull_meV_per_atom": 0, "magnetic_order": "none"}, "run_times": {"this_property": ["Our DFT code, r²SCAN single point with Bader charges (11 atoms, 432 k-points): 62 s on 4 vCPUs (AMD EPYC)."]}}